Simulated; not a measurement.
{"formula": "NaMn2GaSe4", "space_group": "Pmn2_1", "property": "relaxed structure and formation energy", "method": {"name": "r²SCAN+rVV10", "program": "dft"}, "notes": ["A learned potential took the relaxation's first steps, and DFT finished it. No distortion of lower symmetry was looked for, except any that an order of spins or orbitals brings, so the crystal may be unstable against one.", "The hull is built from a list of measured and predicted phases of these elements, in the same method. Most of those were relaxed by a learned potential and then loosely by DFT, which in a few left the potential's cell as it was.", "In our tests the cohesive energies of 22 transition metals missed by 0.4 eV per atom on average, and a compound carries its elements' errors in proportion.", "A label such as Se1 counts that element's sites, in the structure's order.", "The formation energy is relative to bcc Na, antiferromagnetic δ-Mn (lower in r²SCAN+rVV10 than its usual form), α-Ga and trigonal Se.", "Our list of phases has no other structure of this formula, so none was compared.", "Without a U, the gap in r²SCAN+rVV10 of a compound with moments on an open d shell can be several times too narrow.", "r²SCAN+rVV10 can choose the wrong magnetic order, or give one to a crystal that really has none."], "structure": {"cell": {"a": 8.693, "b": 7.011, "c": 6.733}, "sites": [["Na", "2a", 0, 0.1631, 0], ["Mn", "4b", 0.2466, 0.329, 0.4926], ["Ga", "2a", 0, 0.8178, 0.4896], ["Se", "2a", 0, 0.1516, 0.5781], ["Se", "2a", 0, 0.7827, 0.1335], ["Se", "4b", 0.2251, 0.6659, 0.6199]], "relaxed_in": "r²SCAN+rVV10", "before_relaxation": {"source": "a calculated one from the Alexandria database", "space_group": "Pmn2_1", "cell": {"a": 8.791, "b": 7.131, "c": 6.842}, "sites": [["Na", "2a", 0, 0.1607, 0], ["Mn", "4b", 0.2464, 0.3295, 0.4952], ["Ga", "2a", 0, 0.8161, 0.4921], ["Se", "2a", 0, 0.1508, 0.5779], ["Se", "2a", 0, 0.7811, 0.136], ["Se", "4b", 0.2257, 0.6633, 0.6234]]}}, "values": {"formation_energy_eV_per_atom": -0.934, "energy_above_hull_meV_per_atom": 34, "cohesive_energy_eV_per_atom": 3.67, "band_gap_eV": 2.46, "gap_is_direct": false, "least_direct_gap_eV": 2.55, "density_g_per_cm3": 4.2, "volume_Å3_per_atom": 25.65, "magnetic_order": "antiferromagnetic", "kind_of_order_is_decided_in_this_method": true, "net_moment_μB_per_formula_unit": 0.0, "dimensions_of_bonding": 3, "is_polar": true, "nearest_neighbours_Å": {"Ga–Se": 2.39, "Mn–Se": 2.52, "Na–Se": 2.79}, "neighbours": {"Na": "4 Se (2 at 2.79, 1 at 2.81 and 1 at 2.84 Å) [NaSe₄ tetrahedron, angles 107 to 118°]", "Mn": "4 Se (3 at 2.52 and 1 at 2.54 Å) [MnSe₄ tetrahedron, angles 103 to 120°]", "Ga": "4 Se (2 at 2.39, 1 at 2.41 and 1 at 2.42 Å) [GaSe₄ tetrahedron]", "Se1": "1 Ga at 2.42 Å, 2 Mn at 2.54 Å and 1 Na at 2.84 Å", "Se2": "1 Ga at 2.41 Å, 2 Mn at 2.52 Å and 1 Na at 2.81 Å", "Se3": "1 Ga at 2.39 Å, 2 Mn at 2.52 Å and 1 Na at 2.79 Å"}, "lowest_mixture_of_other_formulas": [{"formula": "MnSe", "space_group": "P6_3/mmc", "share_of_atoms": 0.5, "formation_energy_eV_per_atom": -0.93, "structure_is_from": "the Materials Project"}, {"formula": "NaGaSe2", "space_group": "Cc", "share_of_atoms": 0.5, "formation_energy_eV_per_atom": -1.006, "structure_is_by_analogy": true}], "energy_above_that_mixture_meV_per_atom": 34}, "notes_on_the_results": {"notes": ["Through its 4 Se, Na shares corners with 8 Mn and 4 Ga. Through its 4 Se, Mn shares corners with 4 Na, 4 Mn (Mn–Se–Mn 110 to 122°) and 4 Ga. Through its 4 Se, Ga shares corners with 4 Na and 8 Mn.", "The band gap is indirect, from the zone-boundary point k = (0.5, 0, 0.5) to the zone-boundary point k = (0, 0.5, 0). The least direct gap lies at the zone-boundary point k = (0.5, 0.5, 0.5). Here k is in the reciprocal axes of the conventional cell."], "on_the_method": {"known_error": "On compounds with a large volume per atom in our tests, it missed measured formation enthalpies by 0.06 eV per atom and volumes by 1.7% on average. Its competing phases and elements may have used any of our builds. Put on one zero, their energies agreed within 0.13 meV per atom in nine of ten, but about one magnetic run in fifty ended in another state."}}, "run_times": {"relaxation_and_ground_state": ["The learned potential PET-OMat, first guess at the structure, which DFT may not use (16 atoms): 9 s on 4 vCPUs (Intel Xeon).", "r²SCAN+rVV10 single point, 7 runs (16 atoms, spin-polarised): from 19 s (24 k-points, light settings) to 65 s (24 k-points) on 4 vCPUs (Intel Xeon), summing to 4.2 min.", "r²SCAN+rVV10 single point, 12 runs (spin-polarised): from 9 s (32 atoms, 12 k-points, light settings) to 37 s (16 atoms, 96 k-points) on 16 vCPUs, summing to 3.7 min.", "r²SCAN+rVV10 relaxation, 2 runs (16 atoms, 24 k-points, spin-polarised, 5 steps): 24 to 32 s each on 16 vCPUs (Intel Xeon).", "r²SCAN+rVV10 single point with band energies, 3 runs (16 atoms, 96 k-points, spin-polarised): from 55 s (bands at 20 k-points) to 87 s (bands at 59 k-points) on 16 vCPUs (Intel Xeon), summing to 3.6 min.", "Together these used 2.5 vCPU-hours."]}}